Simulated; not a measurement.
{"material": "amorphous Ge₂₃Sb₁₁Se₆₆", "nominal_atomic_percent": {"Ge": 23.0, "Sb": 11.0, "Se": 66.0}, "how_its_cells_were_made": "A learned potential (a NEP) cooled 6 melts of about 100 atoms (starting temperature 1200 K) at 0.7 K/ps, under 0.3 GPa, and another, PET-MAD, annealed them. VASP, in r²SCAN+rVV10 without spin, then relaxed each glass's atoms and volume at 0 K. The melts were cooled under a load, which was chosen to bring six trial glasses near their measured densities. So fast a quench leaves more disorder than a real glass has, and the composition may really crystallise or unmix.", "cell": "Number 3 of 6. One cell's values scatter about the glass's.", "atoms_in_the_cell": {"Ge": 23, "Sb": 10, "Se": 65}, "structure": {"method": "A learned potential's quench, last relaxed in r²SCAN+rVV10 by our DFT code.", "cubic_cell_side_angstrom": 14.33, "positions_angstrom": {"Ge": [[9.82, 12.08, 6.79], [12.01, 5.68, 9.46], [5.66, 6.34, 7.15], [8.46, 13.12, 10.29], [9.92, 9.72, 4.06], [13.8, 7.77, 11.81], [4.92, 3.18, 8.32], [4.13, 7.38, 13.69], [13.89, 1.68, 5.02], [6.78, 5.31, 13.23], [11.77, 0.35, 13.75], [1.95, 6.75, 2.09], [3.36, 8.25, 5.14], [2.5, 11.68, 5.25], [10.42, 11.99, 1.23], [9.48, 5.24, 0.21], [13.8, 3.05, 12.0], [5.89, 1.02, 10.25], [2.24, 9.13, 10.98], [5.82, 12.83, 12.68], [7.83, 9.03, 6.95], [9.46, 6.09, 8.06], [0.54, 13.99, 7.17]], "Sb": [[2.36, 1.54, 12.96], [10.92, 2.21, 2.45], [6.57, 0.64, 2.1], [12.0, 0.14, 10.11], [12.6, 9.54, 1.1], [6.91, 1.3, 5.74], [3.29, 0.59, 4.01], [2.82, 11.93, 14.01], [0.64, 9.3, 7.82], [1.89, 4.43, 4.29]], "Se": [[4.11, 5.35, 8.66], [13.87, 4.33, 9.95], [0.04, 5.91, 3.17], [11.77, 1.83, 7.93], [6.19, 0.86, 12.6], [6.42, 13.39, 9.03], [2.88, 13.38, 6.88], [4.38, 9.12, 12.11], [8.18, 3.42, 13.69], [12.96, 6.64, 13.66], [4.85, 2.94, 5.95], [1.42, 14.03, 0.2], [9.81, 14.12, 5.55], [4.49, 5.14, 12.87], [0.6, 1.25, 11.0], [9.6, 14.07, 0.33], [2.75, 10.28, 8.98], [7.79, 6.93, 11.93], [10.41, 12.16, 9.15], [10.47, 10.16, 14.06], [9.9, 4.76, 9.97], [4.23, 1.67, 1.79], [1.8, 7.4, 14.17], [2.67, 8.82, 2.96], [3.69, 1.58, 9.54], [12.13, 7.99, 10.15], [7.71, 11.57, 11.97], [0.96, 3.64, 13.73], [8.25, 8.17, 4.78], [13.0, 1.16, 1.3], [0.42, 10.65, 5.61], [9.38, 0.78, 10.99], [5.81, 8.47, 8.07], [5.33, 12.2, 0.56], [12.56, 12.94, 12.51], [4.37, 10.31, 5.69], [3.69, 12.61, 11.61], [7.57, 11.37, 6.77], [9.6, 1.3, 7.37], [14.07, 12.8, 8.96], [0.29, 10.05, 12.04], [11.53, 2.46, 12.44], [7.63, 2.55, 3.6], [3.4, 4.89, 2.23], [11.64, 5.87, 7.09], [9.34, 8.41, 8.64], [5.88, 13.64, 4.27], [2.32, 12.66, 3.09], [11.28, 10.49, 5.86], [7.7, 5.11, 6.78], [11.14, 4.77, 1.73], [13.61, 13.69, 5.16], [10.12, 6.78, 12.9], [7.05, 2.87, 9.34], [8.79, 11.5, 2.93], [4.95, 6.5, 4.89], [11.34, 8.19, 2.99], [5.81, 8.01, 1.01], [0.71, 2.08, 7.07], [1.85, 7.29, 6.66], [1.42, 6.93, 10.64], [6.99, 5.98, 1.23], [1.05, 2.19, 3.18], [12.04, 3.1, 4.66], [12.57, 11.96, 2.15]]}}, "density": {"method": "The volume that VASP's r²SCAN+rVV10 gave after the learned potential's quench.", "known_error": "It was about 4% under the measured density in 32 chalcogenide glasses and films.", "g_per_cm3": 4.53}, "thermal_conductivity": {"method": "Calculated by the harmonic theory of Allen and Feldman, in r²SCAN+rVV10 without spin, by our plane-wave PAW DFT code. That relaxed the cell's atoms again at its volume, to 0.003 eV/Å, and found its force constants by perturbation theory, at 300 eV and Γ. They were interpolated to 4×4×4 wavevectors, with the long-ranged forces of the Born charges. A mode's diffusivity sums its couplings to the others by the heat flux, and we gave that sum's delta function a Gaussian's standard deviation of 0.4 meV, which is four spacings of the lower half of the modes. The modes have Bose–Einstein statistics, and the structure is frozen at every temperature. Anharmonicity, the long free paths of sound waves, any electrons' heat and a film's interfaces are left out.", "known_error": "It usually reads low, and it failed its check on changes. For about 35 chalcogenide glasses and films at room temperature, it gave a median of about 0.75 of the measured value, and 0.6 to 1.15 for eight in ten. Most bulk selenides read about 0.7, as did Ge₂Sb₂Te₅, the best-measured film, while one laboratory's films and two Te-rich glasses mostly read high. It followed the changes among bulk Ge–Ga–Se glasses, but among like tellurides it did worse than assuming none. Other temperatures are unchecked, and many such glasses soften or crystallise below 600 K.", "at_300_k_w_per_m_k": 0.148, "along_x_y_and_z_at_300_k_w_per_m_k": [0.157, 0.139, 0.148], "by_temperature_w_per_m_k": {"100 K": 0.131, "150 K": 0.14, "200 K": 0.144, "250 K": 0.147, "300 K": 0.148, "400 K": 0.149, "500 K": 0.15, "600 K": 0.15}}, "dielectric_response": {"method": "Perturbation theory in r²SCAN+rVV10 by our DFT code, on one shifted k-point, with the ions' part from the harmonic modes at Γ. One soft mode can dominate that part in a cell.", "known_error": "These weren't checked against measurements, and defect levels in a quenched cell's gap can inflate them. In 99 chalcogenide cells the electronic constant was a median 6% above that of a method in VASP, and the static one 9%. In this cell, the program warned that the k-points may be too few for this response.", "electronic_dielectric_constant": 7.35, "static_dielectric_constant": 12.9, "mean_born_charges_e": {"Ge": 2.45, "Sb": 2.88, "Se": -1.31}}, "run_times": ["r²SCAN+rVV10 relaxation, perturbation theory with a field and Allen–Feldman sums in our DFT code (98 atoms): 965 s on 16 vCPUs (AMD EPYC)."]}